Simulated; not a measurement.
{"formula": "InAlN2", "space_group": "Pmc2_1", "property": "shifts of the vibrations at Γ with pressure", "method": {"name": "harmonic modes at Γ, from force constants by perturbation theory in r²SCAN, in cells with 2% less and more volume, with the shape and atoms relaxed", "program": "The DFT code, with our own scripts for the modes and their slopes", "known_error": "In our tests on 14 insulators without moments, half of 62 measured slopes, all under 10 cm⁻¹ per GPa, were met within 0.4, and nine in ten within 1.1."}, "notes": ["A Grüneisen parameter is −d ln ν/d ln V, and a slope is that times the frequency over the bulk modulus, both at zero pressure and 0 K.", "In our tests, two codes' Grüneisen parameters differed by up to 0.15 for lines above 170 cm⁻¹, and mostly by up to 0.4 for those from 90 to 150, and none under 90 was compared. For a line near 90 cm⁻¹ that pressure softens fast, they were −5.9 and −4.4.", "Polar modes are taken at their transverse frequencies.", "The remaining notes are on the crystal's structure and ground state.", "The gap in r²SCAN is typically 20 to 30% too narrow, by our tests."], "structure": {"cell": {"a": 3.294, "b": 5.771, "c": 5.372}, "sites": [["In", "2a", 0, 0.176, 0], ["Al", "2b", 0.5, 0.3394, 0.4984], ["N", "2a", 0, 0.1893, 0.5937], ["N", "2b", 0.5, 0.3659, 0.1484]], "relaxed_in": "r²SCAN", "starting_structure": "an ordered model of a disordered alloy, made by putting other elements into a structure from the Materials Project or the Crystallography Open Database and relaxing it with the learned potential PET-OMat"}, "values": {"highest_mode_slope_cm-1_per_GPa": 5.6, "highest_mode_gruneisen_parameter": 1.34, "least_gruneisen_parameter_of_modes_from_50_cm-1": -0.5, "modes": [{"frequency_cm-1": 99, "symmetry": "A2", "allowed_in": "Raman", "gruneisen_parameter": -0.5, "slope_cm-1_per_GPa": -0.3, "kinetic_energy_and_motion": "In 93%"}, {"frequency_cm-1": 122, "symmetry": "A1", "allowed_in": "Raman and infrared", "gruneisen_parameter": -0.3, "slope_cm-1_per_GPa": -0.2, "kinetic_energy_and_motion": "In 82%"}, {"frequency_cm-1": 155, "symmetry": "B2", "allowed_in": "Raman and infrared", "gruneisen_parameter": 0.6, "slope_cm-1_per_GPa": 0.5, "kinetic_energy_and_motion": "In 90%"}, {"frequency_cm-1": 215, "symmetry": "A2", "allowed_in": "Raman", "gruneisen_parameter": -0.32, "slope_cm-1_per_GPa": -0.4, "kinetic_energy_and_motion": "Al 68%, N 32%"}, {"frequency_cm-1": 218, "symmetry": "B1", "allowed_in": "Raman and infrared", "gruneisen_parameter": 0.08, "slope_cm-1_per_GPa": 0.1, "kinetic_energy_and_motion": "Al 50%, In 27%, N 22%"}, {"frequency_cm-1": 261, "symmetry": "A1", "allowed_in": "Raman and infrared", "gruneisen_parameter": 1.03, "slope_cm-1_per_GPa": 1.6, "kinetic_energy_and_motion": "Al 47%, In 29%, N 24%"}, {"frequency_cm-1": 327, "symmetry": "B2", "allowed_in": "Raman and infrared", "gruneisen_parameter": 0.93, "slope_cm-1_per_GPa": 1.8, "kinetic_energy_and_motion": "Al 45%, In 29%, N 26%"}, {"frequency_cm-1": 393, "symmetry": "A1", "allowed_in": "Raman and infrared", "gruneisen_parameter": 1.17, "slope_cm-1_per_GPa": 2.7, "kinetic_energy_and_motion": "Al 56%, N 26%, In 17%"}, {"frequency_cm-1": 431, "symmetry": "B2", "allowed_in": "Raman and infrared", "gruneisen_parameter": 1.14, "slope_cm-1_per_GPa": 2.9, "kinetic_energy_and_motion": "Al 56%, N 32%"}, {"frequency_cm-1": 519, "symmetry": "A1", "allowed_in": "Raman and infrared", "gruneisen_parameter": 1.17, "slope_cm-1_per_GPa": 3.5, "kinetic_energy_and_motion": "N 84%"}, {"frequency_cm-1": 523, "symmetry": "A2", "allowed_in": "Raman", "gruneisen_parameter": 1.2, "slope_cm-1_per_GPa": 3.6, "kinetic_energy_and_motion": "N 94%"}, {"frequency_cm-1": 541, "symmetry": "B1", "allowed_in": "Raman and infrared", "gruneisen_parameter": 1.1, "slope_cm-1_per_GPa": 3.4, "kinetic_energy_and_motion": "N 88%"}, {"frequency_cm-1": 550, "symmetry": "B2", "allowed_in": "Raman and infrared", "gruneisen_parameter": 1.18, "slope_cm-1_per_GPa": 3.8, "kinetic_energy_and_motion": "N 78%, Al 22%"}, {"frequency_cm-1": 576, "symmetry": "A1", "allowed_in": "Raman and infrared", "gruneisen_parameter": 1.53, "slope_cm-1_per_GPa": 5.1, "kinetic_energy_and_motion": "N 65%, Al 34%; stretches Al–N"}, {"frequency_cm-1": 582, "symmetry": "B2", "allowed_in": "Raman and infrared", "gruneisen_parameter": 1.41, "slope_cm-1_per_GPa": 4.8, "kinetic_energy_and_motion": "N 74%, Al 25%; stretches Al–N"}, {"frequency_cm-1": 592, "symmetry": "A2", "allowed_in": "Raman", "gruneisen_parameter": 2.0, "slope_cm-1_per_GPa": 6.9, "kinetic_energy_and_motion": "N 68%, Al 32%; stretches Al–N"}, {"frequency_cm-1": 603, "symmetry": "B1", "allowed_in": "Raman and infrared", "gruneisen_parameter": 1.94, "slope_cm-1_per_GPa": 6.8, "kinetic_energy_and_motion": "N 73%, Al 26%; stretches Al–N"}, {"frequency_cm-1": 634, "symmetry": "A1", "allowed_in": "Raman and infrared", "gruneisen_parameter": 1.24, "slope_cm-1_per_GPa": 4.6, "kinetic_energy_and_motion": "N 94%"}, {"frequency_cm-1": 663, "symmetry": "B2", "allowed_in": "Raman and infrared", "gruneisen_parameter": 1.34, "slope_cm-1_per_GPa": 5.2, "kinetic_energy_and_motion": "N 80%, Al 20%; stretches Al–N"}, {"frequency_cm-1": 716, "symmetry": "A1", "allowed_in": "Raman and infrared", "gruneisen_parameter": 1.49, "slope_cm-1_per_GPa": 6.2, "kinetic_energy_and_motion": "N 81%, Al 19%; stretches Al–N"}, {"frequency_cm-1": 724, "symmetry": "B2", "allowed_in": "Raman and infrared", "gruneisen_parameter": 1.34, "slope_cm-1_per_GPa": 5.6, "kinetic_energy_and_motion": "N 88%; stretches Al–N"}], "bulk_modulus_GPa": 173, "percent_change_of_axes_for_1_percent_of_volume": {"a": 0.36, "b": 0.32, "c": 0.31}}, "ground_state": {"method": "r²SCAN", "program": "dft", "energy_above_hull_meV_per_atom": 39, "magnetic_order": "none"}, "notes_on_the_results": {"notes": ["A separate calculation of its harmonic spectrum, by frozen waves, found no imaginary mode at its own wavevectors.", "The remaining notes are on the crystal's structure and ground state.", "Another structure of this formula, one from the Materials Project in space group Pna2_1, lies 26 meV per atom below the crystal."]}, "run_times": {"this_property": ["r²SCAN relaxation in a fixed cell, 6 runs (8 atoms, 400 k-points): from 6 s (1 step) to 10 s (2 steps) on 16 vCPUs (AMD EPYC), summing to 51 s.", "r²SCAN DFPT Γ-point phonons with their ground state, 3 runs (8 atoms, 144 k-points): 11 to 12 s each on 16 vCPUs (AMD EPYC), summing to 35 s.", "Together these used 23 vCPU-minutes."]}}